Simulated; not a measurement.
{"formula": "RhSbS4", "space_group": "C2/m", "property": "lattice thermal conductivity", "of": {"temperature_K": 600}, "method": {"name": "the phonons' Boltzmann equation with three-phonon, four-phonon and isotope scattering, and wave-like tunnelling between branches, on forces from r²SCAN+rVV10", "program": "The DFT code, phono3py 4.13 and FourPhonon 1.3, with our own scripts for the force constants", "known_error": "In our test of r²SCAN+rVV10 near 300 K on 14 crystals of layers or chains, and none of molecules, it was typically a factor of 1.4 from the measured value, and mostly too high."}, "notes": ["The conductivity is a mean over directions, for the perfect lattice as it is at 0 K, whether or not that survives to this temperature.", "The force constants were fitted to the forces in 244 randomly displaced supercells, with Born charges found by perturbation theory with r²SCAN.", "Across weak bonds the value is the least sure: in three layered crystals, other random supercells moved it by 11 to 24%, and the ratio of the best direction to the worst by up to 37%.", "The strongest bonds set the cubic forces' share, which says little of a loosely held atom.", "The carriers' medians are weighted by the heat that each mode carries, and that of the free path needn't be the product of the other two. These medians follow whichever modes still carry the heat, so more scattering can raise them.", "The carriers' speed along a direction is only its part that way, and the figures that name no direction are of the mean.", "Branches are counted from the lowest at each wavevector.", "The phonons' mesh has 2,090 wavevectors, and a listed mode's share of the heat is that of all its equivalent wavevectors together. The modes nearest Γ also stand for the longer waves that the mesh misses, so their shares, and those of the lowest frequencies, depend on the mesh.", "Tunnelling between branches is in the conductivity, and is left out of the shares of the heat and of the medians.", "The grains' walls are taken to scatter every phonon. The values by axis within one grain include tunnelling.", "The crystal is taken as perfectly ordered, and any mixing of its elements on one kind of site, as in a solid solution, would usually lower the conductivity, and greatly if their masses differ widely.", "An element's sites are numbered in the order in which the structure lists them.", "Wavevectors q are in the reciprocal axes of the conventional cell.", "The values leave out spin–orbit coupling.", "The remaining notes are on the crystal's structure and ground state.", "The gap in r²SCAN+rVV10 is typically 20 to 30% too narrow, by our tests."], "values": {"conductivity_W_per_m_K": 12, "conductivity_by_axis_W_per_m_K": {"a": 1.8, "b": 19, "c": 17}, "principal_conductivities_W_per_m_K": [1.2, 17, 19], "isotopically_pure_conductivity_W_per_m_K": 12, "conductivity_in_100_nm_grains_W_per_m_K": 7.5, "conductivity_by_axis_within_one_100_nm_grain_W_per_m_K": {"a": 0.98, "b": 12, "c": 10}, "frequency_below_which_heat_is_carried_in_100_nm_grains_cm-1": {"50%": 91, "90%": 157}, "percent_of_heat_by_the_lowest_three_branches_in_100_nm_grains": 71, "lattice_thermal_diffusivity_mm2_per_s": 6.3, "isochoric_heat_capacity_MJ_per_m3_K": 1.93, "heat_carriers": {"median_free_path_nm": 49, "median_speed_km_per_s": 3.5, "median_lifetime_ps": 12, "percent_of_heat_capacity_that_carries_half_the_heat": 2.2}, "heat_carriers_along_the_best_direction": {"median_speed_km_per_s": 3.0, "median_lifetime_ps": 12, "percent_of_heat_capacity_that_carries_half_the_heat": 1.6}, "heat_carriers_along_the_worst_direction": {"median_speed_km_per_s": 1.6, "median_lifetime_ps": 43, "percent_of_heat_capacity_that_carries_half_the_heat": 0.1}, "frequency_below_which_heat_is_carried_cm-1": {"50%": 70, "90%": 144}, "percent_of_heat_by_frequency_cm-1": {"0 to 40": 23, "40 to 60": 16, "60 to 80": 15, "80 to 100": 13, "100 to 120": 14, "120 to 140": 7, "140 to 160": 5, "160 to 180": 3, "over 180": 4}, "percent_of_heat_by_branch": {"1": 12, "2": 27, "3": 40, "4": 9, "5": 8, "6": 3, "7 to 18": 1}, "modes_that_carry_the_most_heat": [{"branch": 3, "at": "q = (0, 1/19, 0)", "equivalent_wavevectors": 2, "frequency_cm-1": 29, "speed_km_per_s": 5.8, "lifetime_ps": 110, "percent_of_heat": 1.8}, {"branch": 3, "at": "q = (0, 0, 1/11)", "equivalent_wavevectors": 2, "frequency_cm-1": 31, "speed_km_per_s": 6.2, "lifetime_ps": 91, "percent_of_heat": 1.7}, {"branch": 3, "at": "q = (1/5, 1/19, 0)", "equivalent_wavevectors": 4, "frequency_cm-1": 31, "speed_km_per_s": 5.5, "lifetime_ps": 56, "percent_of_heat": 1.6}, {"branch": 3, "at": "q = (1/5, 0, −1/11)", "equivalent_wavevectors": 2, "frequency_cm-1": 32, "speed_km_per_s": 6.0, "lifetime_ps": 76, "percent_of_heat": 1.4}, {"branch": 3, "at": "q = (0, 1/19, 1/11)", "equivalent_wavevectors": 4, "frequency_cm-1": 42, "speed_km_per_s": 6.0, "lifetime_ps": 40, "percent_of_heat": 1.2}, {"branch": 3, "at": "q = (1/5, 1/19, −1/11)", "equivalent_wavevectors": 4, "frequency_cm-1": 42, "speed_km_per_s": 5.8, "lifetime_ps": 36, "percent_of_heat": 1.1}, {"branch": 2, "at": "q = (0, 1/19, 1/11)", "equivalent_wavevectors": 4, "frequency_cm-1": 26, "speed_km_per_s": 3.7, "lifetime_ps": 89, "percent_of_heat": 1.1}, {"branch": 2, "at": "q = (1/5, 1/19, −1/11)", "equivalent_wavevectors": 4, "frequency_cm-1": 28, "speed_km_per_s": 3.6, "lifetime_ps": 75, "percent_of_heat": 0.9}], "heat_capacity_weighted_anharmonic_linewidth_percent_of_frequency": 1.4, "cubic_forces_at_classical_thermal_displacements_percent_of_harmonic": 19, "four_phonon_percent_of_heat_carrying_phonons_scattering": 7, "tunnelling_percent_of_conductivity": 1}, "structure": {"cell": {"a": 11.545, "b": 3.573, "c": 6.148, "beta": 100.78}, "sites": [["Rh", "2a", 0, 0, 0], ["Sb", "2d", 0, 0.5, 0.5], ["S", "4i", 0.1236, 0, 0.3546], ["S", "4i", 0.3873, 0, 0.1127]], "relaxed_in": "r²SCAN+rVV10", "starting_structure": "a calculated one from the Alexandria database"}, "ground_state": {"method": "r²SCAN+rVV10", "program": "dft", "energy_above_hull_meV_per_atom": 0, "magnetic_order": "none"}, "notes_on_the_results": {"notes": ["The direction of the lowest principal value lies along the normal to b and c.", "The conductivity would be 10% higher without four-phonon scattering, and 8% lower in the relaxation-time approximation.", "Our own correction for the longest sound waves, which phono3py's mesh samples poorly, gives 7% of the conductivity.", "By the fitted force constants, the lowest optical mode at Γ is 121 cm⁻¹, moving the atoms mostly along b, with 53% of its kinetic energy on Sb, 26% on Rh and 21% on S (20% on S2); and the lowest mode of the waves that double the cell, at the zone-boundary point q = (1, 0, 0), is 28 cm⁻¹, moving the atoms mostly along b, with 36% of its kinetic energy on Sb, 35% on S (17% on S1 and 17% on S2) and 29% on Rh. Under 40 cm⁻¹ the fit can be off by tens of cm⁻¹, and can hide a weak instability. A mode can be low because its atoms are heavy, so these shares needn't show which atom is held most loosely.", "A separate calculation of its harmonic spectrum, by frozen waves, found no imaginary mode at its own wavevectors."]}, "run_times": {"this_property": ["Drawing of randomly displaced supercells: 1 s on 4 vCPUs (AMD EPYC).", "r²SCAN+rVV10 single point, 114 runs: from 8 s (18 atoms, 15 k-points) to 21 s (30 atoms, 9 k-points) on 4 vCPUs (AMD EPYC), summing to 25 min.", "r²SCAN+rVV10 single point, 134 runs: from 6 s (24 atoms, 18 k-points) to 16 s (30 atoms, 18 k-points) on 16 vCPUs (AMD EPYC), summing to 22 min.", "r²SCAN DFPT permittivity and Born charges with their ground state (6 atoms, 128 k-points, 432-point k-mesh for the density and further k-points of its own for the field's response): 26 s on 16 vCPUs (AMD EPYC).", "phono3py and FourPhonon, phonon Boltzmann transport with three-phonon scattering and randomly sampled four-phonon processes, after a fit of force constants to given forces (6 atoms, 2,090 three-phonon q-points): 5.9 min on 16 vCPUs (AMD EPYC).", "Together these used 9.2 vCPU-hours."]}}